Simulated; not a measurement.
{"formula": "Mg14NbSb", "space_group": "Amm2", "property": "orbital make-up of the electronic states", "method": {"name": "r²SCAN, with Löwdin's projections of the states", "program": "our DFT code", "known_error": "In our tests on 61 crystals, our DFT code and VASP agreed within 0.05 eV on a centre and 1 point on a share nine times in ten, but another choice of orbitals often changes a share by 10 to 60% of itself, and typically moves a centre by 0.1 eV, or by 0.3 for an early metal's d and 0.7 for a metal's p."}, "notes": ["Our DFT code projects the states on free atoms' orbitals, made orthogonal by Löwdin's method, and our own script averages over energy, so counts and shares are approximate.", "A shell's centre is the mean energy of the middle 80% of its filled states, over all its element's atoms, and its marks are the means around their 10% and 90% points. Its count includes its share of the bonds, so a formally empty shell has one too.", "Energies are from the Fermi level, and states are counted down to −17 eV. A shell may have gaps between its marks, so its centre is a mean and needn't be a level. Weight in a distant band can pull a mark far out, and the centre too.", "Densities of states are of both spins, and are converged to about 5%, except beside narrow peaks and in dips. Those at the Fermi level are averaged over about 0.1 eV, so beside a steep edge they take in its tail.", "These states are calculated without spin–orbit coupling, which would split Sb 5p.", "The remaining notes are on the crystal's structure and ground state.", "r²SCAN can give a metal moments that are too large, or that the real one lacks, and can choose the wrong order."], "caution": "Some of these results are doubtful; see the notes after them.", "structure": {"cell": {"a": 10.281, "b": 6.239, "c": 10.948}, "sites": [["Mg", "2a", 0, 0, -0.0003], ["Mg", "2a", 0, 0, 0.5], ["Mg", "4c", 0.2483, 0, 0.667], ["Mg", "4c", 0.2528, 0, 0.1621], ["Mg", "4d", 0, 0.2495, 0.2505], ["Mg", "4e", 0.5, 0.2478, 0.2486], ["Mg", "8f", 0.2535, 0.2456, 0.9158], ["Nb", "2b", 0.5, 0, 0.9984], ["Sb", "2b", 0.5, 0, 0.5024]], "relaxed_in": "r²SCAN", "starting_structure": "a calculated one from the Alexandria database"}, "values": {"filled_shells": {"Nb 4d": {"electrons_per_atom": 5.0, "centre_eV": -1.53, "lower_mark_eV": -3.6, "upper_mark_eV": -0.4}, "Sb 5s": {"electrons_per_atom": 1.8, "centre_eV": -10.06, "lower_mark_eV": -10.6, "upper_mark_eV": -5.1}, "Sb 5p": {"electrons_per_atom": 4.4, "centre_eV": -3.64, "lower_mark_eV": -5.6, "upper_mark_eV": -1.2}}, "states_at_the_fermi_level_per_eV_per_atom": 0.4, "mean_states_per_eV_per_atom_in_ranges_from_the_fermi_level": {"−1.5 to 0 eV": 0.44, "−0.3 to 0 eV": 0.39, "0 to 0.3 eV": 0.43, "0 to 1.5 eV": 0.46}, "shares_at_the_fermi_level_percent": {"Nb 4d": 17, "Sb 5p": 4, "the rest": 78}, "states_at_the_fermi_level_per_eV_per_atom_of_its_element": {"Nb 4d": 1.12, "Sb 5s": 0.015, "Sb 5p": 0.27}}, "ground_state": {"method": "r²SCAN", "program": "our DFT code", "energy_above_hull_meV_per_atom": 113, "magnetic_order": "antiferromagnetic"}, "notes_on_the_results": {"notes": ["Within 1.5 eV of the Fermi level the density of states, per eV and atom and averaged over about 0.1 eV, is highest (0.54) at +1.10 eV. Within 1.5 eV of the Fermi level it is lowest (0.39) at −0.10 eV.", "The rest of the states lies in shells that aren't named, such as most elements' outer s, or in no orbital, as between the atoms. At the Fermi level it is so large that the named shells are a poor description. Most metals' empty p shells aren't projected on, so their neighbours' counts and shares take in part of that weight.", "The remaining notes are on the crystal's structure and ground state.", "Another structure of this formula, one from the Materials Project in space group P-6m2, lies 7 meV per atom below the crystal."]}, "run_times": {"this_property": ["Our DFT code, r²SCAN single point with density of states (32 atoms, 6×6×6 k-mesh, 11×11×11 k-mesh for the density of states, spin-polarised): 14 min on 16 vCPUs (Intel Xeon)."]}}